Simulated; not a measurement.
{"material": "amorphous Ga₀.₆Hf₀.₄O₁.₇ on Si", "family": "amorphous insulators on silicon, germanium and other cubic channels", "design": {"channel": "Si", "host": "Ga", "guest": "Hf", "share": 0.4, "nitrogen": 0}, "what": "one periodic stack of amorphous Ga₀.₆Hf₀.₄O₁.₇ and Si(001), with two interfaces", "formula": "Ga28Hf19O96Si88", "method": "A stack is periodic, with two abrupt interfaces on Si(001), and has no native oxide, interlayer, hydrogen or fixed charge. The insulator has just enough extra anions to take the electrons of the faces' cut bonds. The insulator was melted and quenched between the faces by the learned potential PET-MAD, with every mass set to 25 u, under restraints that keep the channel whole, its back bonds free of anions, the anions apart and the film unpolarised. Then r²SCAN relaxed it for up to about eight steps at one k-point, with the channel's inner planes held, and lined up the two sides by the potentials at their atoms. The insulator's edges are medians over 6 cells of the glass alone, which PET-MAD quenched and r²SCAN relaxed. They are from PBE0 with 1/ε∞ of exact exchange, in one snapshot of PET-MAD's zero-point and 300 K vibrations. The channel's edges are HSE06's at r²SCAN's lattice, with the valence edge raised as spin–orbit coupling raises r²SCAN's. The code is our DFT code, but for the channel's lattice and spin–orbit shift and the glass's ε∞, which are VASP's.", "check_against_measurements": {"summary": "This method failed its check, against internal photoemission from one group on 12 channels and photoemission from seven groups on silicon. Between channels, a change in the insulator's conduction edge over the channel's valence edge was 0.68 eV off (root mean square), where 0.5 was allowed and predicting no change gives 0.70. A change of insulator was 0.69 eV off for electrons, against 0.64, and 0.87 for holes, against 0.92. Without silica, both were about twice as far off as predicting no change. Against internal photoemission, the conduction edges of insulators other than silica lay 0.5 eV too low on silicon, on average, and 0.5 eV too high on germanium. Barriers for holes were 0.7 eV too high on average, and Al₂O₃'s and HfO₂'s on silicon 0.9 to 2.3 eV too high. Nine of the alloy channels weren't compared, SiGe among them. The channel's gap, which the barrier for electrons subtracts, is unchecked, as are the density, the permittivity and the bonds.", "properties": {}}, "caveats": ["The potential feels no long-range field, and it sets where the ions near the interface end up, and so the interface's dipole. Melting eight pairs again in r²SCAN moved their mean barriers by up to 0.7 eV, and the standard errors leave that out.", "A stack has a gap if r²SCAN gives it over 0.3 eV at its one k-point. The others are averaged in, and the mean is unsound if they are the majority.", "By our own rule, a cell is partly crystallised if its cations' strongest Bragg peak is over half a perfect crystal's. Glassy ones have 0.15 to 0.4 of it, and some lie between.", "The hybrid's gaps of these glasses can miss those of real films by about 2 eV either way. Silica's is 9.9 eV against a measured 8.9 (Afanas'ev and Stesmans, 2000)."], "this_stack": {"electron_barrier_ev": -0.29, "hole_barrier_ev": 4.502, "r2scan_gap_at_one_k_point_ev": 0.374}, "mean_of_all_stacks": {"electron_barrier_ev": null, "hole_barrier_ev": null, "percent_with_a_gap": 20.0}, "partly_crystallised": false, "strongest_bragg_peak_of_the_cations": 0.208, "mean_atom_of_the_channel_faces": {"bonds_to_insulator_anions": 2.0, "bonds_to_insulator_cations": 0.0, "bonds_along_the_face": 0.0, "share_with_under_four_bonds": 0.0}, "largest_force_left_ev_angstrom": 0.078, "quench_ps": 14.4, "structure_from_learned_potential": {"lattice_angstrom": [[10.88, 0.0, 0.0], [0.0, 10.88, 0.0], [0.0, 0.0, 31.907]], "sites_fractional": [["Si", 0.9921, 0.0225, 0.4283], ["Si", 0.213, 0.2167, 0.4385], ["Si", 0.9587, 0.4804, 0.4224], ["Si", 0.2643, 0.7825, 0.4304], ["Si", 0.4896, 0.9713, 0.4301], ["Si", 0.7702, 0.2604, 0.4282], ["Si", 0.5146, 0.5109, 0.4253], ["Si", 0.7125, 0.7257, 0.4335], ["Si", 0.1221, 0.3701, 0.3893], ["Si", 0.3699, 0.122, 0.3917], ["Si", 0.1153, 0.8802, 0.3874], ["Si", 0.3672, 0.6273, 0.3872], ["Si", 0.6238, 0.368, 0.3849], ["Si", 0.8719, 0.1294, 0.3805], ["Si", 0.6208, 0.8673, 0.3843], ["Si", 0.8577, 0.6288, 0.3839], ["Si", 0.0027, 0.2526, 0.341], ["Si", 0.2477, 0.0006, 0.3439], ["Si", 0.9967, 0.7497, 0.3433], ["Si", 0.2462, 0.4972, 0.3442], ["Si", 0.4931, 0.2444, 0.3441], ["Si", 0.7466, 0.9961, 0.3417], ["Si", 0.4951, 0.7452, 0.3414], ["Si", 0.7434, 0.4967, 0.3407], ["Si", 0.125, 0.125, 0.2984], ["Si", 0.375, 0.375, 0.2984], ["Si", 0.125, 0.625, 0.2984], ["Si", 0.375, 0.875, 0.2984], ["Si", 0.625, 0.125, 0.2984], ["Si", 0.875, 0.375, 0.2984], ["Si", 0.625, 0.625, 0.2984], ["Si", 0.875, 0.875, 0.2984], ["Si", 0.0, 0.0, 0.2557], ["Si", 0.25, 0.25, 0.2557], ["Si", 0.0, 0.5, 0.2557], ["Si", 0.25, 0.75, 0.2557], ["Si", 0.5, 0.0, 0.2557], ["Si", 0.75, 0.25, 0.2557], ["Si", 0.5, 0.5, 0.2557], ["Si", 0.75, 0.75, 0.2557], ["Si", 0.125, 0.375, 0.2131], ["Si", 0.375, 0.125, 0.2131], ["Si", 0.125, 0.875, 0.2131], ["Si", 0.375, 0.625, 0.2131], ["Si", 0.625, 0.375, 0.2131], ["Si", 0.875, 0.125, 0.2131], ["Si", 0.625, 0.875, 0.2131], ["Si", 0.875, 0.625, 0.2131], ["Si", 0.0, 0.25, 0.1705], ["Si", 0.25, 0.0, 0.1705], ["Si", 0.0, 0.75, 0.1705], ["Si", 0.25, 0.5, 0.1705], ["Si", 0.5, 0.25, 0.1705], ["Si", 0.75, 0.0, 0.1705], ["Si", 0.5, 0.75, 0.1705], ["Si", 0.75, 0.5, 0.1705], ["Si", 0.125, 0.125, 0.1279], ["Si", 0.375, 0.375, 0.1279], ["Si", 0.125, 0.625, 0.1279], ["Si", 0.375, 0.875, 0.1279], ["Si", 0.625, 0.125, 0.1279], ["Si", 0.875, 0.375, 0.1279], ["Si", 0.625, 0.625, 0.1279], ["Si", 0.875, 0.875, 0.1279], ["Si", 0.999, 0.0032, 0.0849], ["Si", 0.2519, 0.2497, 0.0849], ["Si", 0.0057, 0.498, 0.0825], ["Si", 0.2526, 0.7462, 0.0846], ["Si", 0.5046, 0.9955, 0.0869], ["Si", 0.7528, 0.2495, 0.0832], ["Si", 0.5039, 0.4957, 0.0843], ["Si", 0.7624, 0.7408, 0.0869], ["Si", 0.1398, 0.3813, 0.0388], ["Si", 0.3771, 0.1149, 0.0452], ["Si", 0.1262, 0.8744, 0.0446], ["Si", 0.3847, 0.6279, 0.0416], ["Si", 0.6273, 0.3682, 0.0389], ["Si", 0.883, 0.1323, 0.039], ["Si", 0.6407, 0.8733, 0.0491], ["Si", 0.8875, 0.6279, 0.0388], ["Si", 0.0416, 0.2313, 0.9972], ["Si", 0.2366, 0.009, 0.002], ["Si", 0.9916, 0.7843, 0.9959], ["Si", 0.2988, 0.4802, 0.9957], ["Si", 0.4792, 0.2445, 0.9995], ["Si", 0.7726, 0.9776, 0.0034], ["Si", 0.5331, 0.7449, 0.0046], ["Si", 0.731, 0.5274, 0.0011], ["O", 0.7009, 0.144, 0.5946], ["Ga", 0.895, 0.4637, 0.8569], ["O", 0.8856, 0.0313, 0.8813], ["O", 0.0242, 0.9943, 0.7135], ["Ga", 0.008, 0.2952, 0.5695], ["O", 0.0608, 0.7722, 0.9509], ["Ga", 0.6598, 0.5044, 0.9151], ["O", 0.0958, 0.1849, 0.8528], ["O", 0.3144, 0.5274, 0.8506], ["Hf", 0.4493, 0.6897, 0.5874], ["O", 0.0266, 0.2827, 0.95], ["Ga", 0.0257, 0.5183, 0.5129], ["O", 0.247, 0.5833, 0.6802], ["O", 0.8943, 0.9763, 0.4633], ["O", 0.919, 0.7563, 0.7391], ["O", 0.025, 0.5194, 0.6352], ["Ga", 0.6059, 0.9962, 0.5859], ["O", 0.5087, 0.0495, 0.6922], ["O", 0.6822, 0.8612, 0.8089], ["Ga", 0.0774, 0.952, 0.6611], ["O", 0.628, 0.1223, 0.8857], ["Ga", 0.6832, 0.7597, 0.5348], ["O", 0.2895, 0.5375, 0.949], ["Hf", 0.8715, 0.0762, 0.5782], ["O", 0.805, 0.7417, 0.5762], ["Ga", 0.6589, 0.5516, 0.66], ["Ga", 0.5018, 0.5172, 0.5173], ["Ga", 0.7394, 0.0228, 0.4822], ["O", 0.6685, 0.673, 0.6978], ["Hf", 0.408, 0.9987, 0.7477], ["O", 0.6073, 0.402, 0.7757], ["O", 0.498, 0.8317, 0.9649], ["Hf", 0.1028, 0.3124, 0.8948], ["Hf", 0.5894, 0.9995, 0.834], ["O", 0.9854, 0.1531, 0.5408], ["Ga", 0.2751, 0.7537, 0.6823], ["O", 0.0603, 0.4936, 0.8751], ["O", 0.2262, 0.0254, 0.6427], ["O", 0.7345, 0.781, 0.481], ["O", 0.5144, 0.8329, 0.7439], ["O", 0.7335, 0.1406, 0.8151], ["Ga", 0.2977, 0.9902, 0.842], ["Hf", 0.2146, 0.6892, 0.5322], ["O", 0.0101, 0.7198, 0.8184], ["O", 0.2805, 0.5889, 0.5943], ["O", 0.272, 0.8525, 0.7318], ["O", 0.7454, 0.9806, 0.5414], ["O", 0.7611, 0.5644, 0.87], ["Hf", 0.647, 0.7076, 0.8467], ["O", 0.4805, 0.305, 0.8339], ["O", 0.111, 0.6411, 0.7467], ["Hf", 0.9055, 0.0887, 0.7484], ["Hf", 0.0041, 0.6196, 0.6927], ["Ga", 0.7358, 0.4131, 0.7376], ["O", 0.2008, 0.7463, 0.4747], ["O", 0.0548, 0.2151, 0.7587], ["O", 0.7426, 0.6505, 0.7905], ["O", 0.1951, 0.503, 0.5121], ["O", 0.1684, 0.3426, 0.5779], ["Hf", 0.4281, 0.4674, 0.8033], ["Ga", 0.2225, 0.2113, 0.7622], ["O", 0.7766, 0.4863, 0.955], ["Ga", 0.6082, 0.2456, 0.7982], ["O", 0.9274, 0.4348, 0.5505], ["Hf", 0.2011, 0.4696, 0.6293], ["O", 0.5418, 0.625, 0.8988], ["O", 0.6916, 0.0129, 0.9627], ["O", 0.9493, 0.4691, 0.8011], ["O", 0.9089, 0.24, 0.6137], ["Ga", 0.3245, 0.9276, 0.6085], ["O", 0.7347, 0.1903, 0.4709], ["O", 0.9827, 0.5668, 0.463], ["O", 0.8753, 0.3113, 0.8782], ["O", 0.3964, 0.6495, 0.5278], ["O", 0.5742, 0.9954, 0.4711], ["O", 0.3692, 0.5865, 0.7566], ["O", 0.3871, 0.7954, 0.6415], ["Hf", 0.453, 0.2457, 0.8955], ["O", 0.5128, 0.5487, 0.6274], ["O", 0.4191, 0.0514, 0.8775], ["O", 0.3137, 0.1489, 0.7163], ["O", 0.5582, 0.8367, 0.5685], ["O", 0.5041, 0.6464, 0.8153], ["O", 0.5411, 0.2619, 0.6361], ["O", 0.2843, 0.3716, 0.7715], ["Ga", 0.9823, 0.3706, 0.7522], ["O", 0.6648, 0.3995, 0.687], ["Ga", 0.2706, 0.3602, 0.5285], ["O", 0.873, 0.517, 0.7272], ["O", 0.5256, 0.104, 0.7808], ["O", 0.9487, 0.9532, 0.6207], ["Ga", 0.8242, 0.8311, 0.6257], ["O", 0.2582, 0.2557, 0.4852], ["O", 0.108, 0.7848, 0.6707], ["O", 0.2337, 0.7601, 0.8051], ["O", 0.5537, 0.3795, 0.9149], ["O", 0.4277, 0.3917, 0.5536], ["O", 0.7626, 0.4711, 0.6194], ["O", 0.8687, 0.37, 0.44], ["Ga", 0.7932, 0.1655, 0.8721], ["O", 0.6123, 0.6042, 0.5493], ["Hf", 0.6984, 0.7837, 0.746], ["O", 0.0369, 0.6498, 0.553], ["O", 0.2653, 0.0664, 0.7904], ["Hf", 0.1593, 0.644, 0.8486], ["O", 0.6888, 0.9259, 0.6368], ["O", 0.2573, 0.7232, 0.8945], ["O", 0.28, 0.9507, 0.9568], ["O", 0.1362, 0.1158, 0.9915], ["Hf", 0.088, 0.8267, 0.7654], ["O", 0.614, 0.6139, 0.4431], ["O", 0.4456, 0.0469, 0.6052], ["Ga", 0.4625, 0.3914, 0.6109], ["O", 0.1021, 0.1154, 0.4454], ["O", 0.4672, 0.4454, 0.4686], ["O", 0.3843, 0.3577, 0.9906], ["O", 0.2813, 0.2961, 0.9027], ["O", 0.4837, 0.1598, 0.9556], ["O", 0.1574, 0.9386, 0.8713], ["O", 0.0922, 0.4309, 0.7116], ["Ga", 0.3965, 0.748, 0.7806], ["Ga", 0.9084, 0.6261, 0.7808], ["Ga", 0.3767, 0.5933, 0.9044], ["Hf", 0.5422, 0.9792, 0.9311], ["Hf", 0.7361, 0.2785, 0.6389], ["O", 0.3244, 0.3352, 0.644], ["O", 0.7755, 0.1564, 0.6831], ["O", 0.9918, 0.9804, 0.7937], ["Hf", 0.8954, 0.5816, 0.5933], ["O", 0.5986, 0.869, 0.8824], ["O", 0.8351, 0.2781, 0.751], ["O", 0.8786, 0.691, 0.6499], ["O", 0.6238, 0.6312, 0.9897], ["O", 0.3776, 0.8762, 0.443], ["O", 0.7589, 0.9598, 0.7312], ["O", 0.2819, 0.828, 0.5669], ["Ga", 0.1835, 0.8539, 0.9237], ["Ga", 0.2292, 0.5109, 0.7353], ["Ga", 0.6749, 0.0222, 0.6851], ["O", 0.8759, 0.8776, 0.9888], ["Hf", 0.3897, 0.1562, 0.6573], ["Ga", 0.0216, 0.0342, 0.8501], ["O", 0.4235, 0.9063, 0.8117]]}, "structure_after_r2scan": {"lattice_angstrom": [[10.88, 0.0, 0.0], [0.0, 10.88, 0.0], [0.0, 0.0, 31.907]], "sites_fractional": [["Si", 0.9929, 0.026, 0.426], ["Si", 0.2119, 0.2208, 0.4357], ["Si", 0.959, 0.483, 0.4201], ["Si", 0.2649, 0.7857, 0.4277], ["Si", 0.4882, 0.974, 0.4279], ["Si", 0.7703, 0.2654, 0.426], ["Si", 0.5133, 0.5149, 0.4231], ["Si", 0.7122, 0.7277, 0.4307], ["Si", 0.1221, 0.3731, 0.3885], ["Si", 0.369, 0.1256, 0.3914], ["Si", 0.1146, 0.8823, 0.3865], ["Si", 0.3656, 0.6295, 0.3862], ["Si", 0.6225, 0.3709, 0.3842], ["Si", 0.8714, 0.1328, 0.3793], ["Si", 0.6209, 0.8705, 0.3832], ["Si", 0.8577, 0.6313, 0.3828], ["Si", 0.0038, 0.2541, 0.3402], ["Si", 0.2484, 0.0019, 0.3433], ["Si", 0.9977, 0.7506, 0.3424], ["Si", 0.2468, 0.4977, 0.3432], ["Si", 0.4935, 0.2453, 0.3434], ["Si", 0.7478, 0.9974, 0.3409], ["Si", 0.4961, 0.7459, 0.3408], ["Si", 0.7437, 0.4976, 0.3401], ["Si", 0.125, 0.125, 0.2984], ["Si", 0.375, 0.375, 0.2984], ["Si", 0.125, 0.625, 0.2984], ["Si", 0.375, 0.875, 0.2984], ["Si", 0.625, 0.125, 0.2984], ["Si", 0.875, 0.375, 0.2984], ["Si", 0.625, 0.625, 0.2984], ["Si", 0.875, 0.875, 0.2984], ["Si", 0.0, 0.0, 0.2557], ["Si", 0.25, 0.25, 0.2557], ["Si", 0.0, 0.5, 0.2557], ["Si", 0.25, 0.75, 0.2557], ["Si", 0.5, 0.0, 0.2557], ["Si", 0.75, 0.25, 0.2557], ["Si", 0.5, 0.5, 0.2557], ["Si", 0.75, 0.75, 0.2557], ["Si", 0.125, 0.375, 0.2131], ["Si", 0.375, 0.125, 0.2131], ["Si", 0.125, 0.875, 0.2131], ["Si", 0.375, 0.625, 0.2131], ["Si", 0.625, 0.375, 0.2131], ["Si", 0.875, 0.125, 0.2131], ["Si", 0.625, 0.875, 0.2131], ["Si", 0.875, 0.625, 0.2131], ["Si", 0.0, 0.25, 0.1705], ["Si", 0.25, 0.0, 0.1705], ["Si", 0.0, 0.75, 0.1705], ["Si", 0.25, 0.5, 0.1705], ["Si", 0.5, 0.25, 0.1705], ["Si", 0.75, 0.0, 0.1705], ["Si", 0.5, 0.75, 0.1705], ["Si", 0.75, 0.5, 0.1705], ["Si", 0.125, 0.125, 0.1279], ["Si", 0.375, 0.375, 0.1279], ["Si", 0.125, 0.625, 0.1279], ["Si", 0.375, 0.875, 0.1279], ["Si", 0.625, 0.125, 0.1279], ["Si", 0.875, 0.375, 0.1279], ["Si", 0.625, 0.625, 0.1279], ["Si", 0.875, 0.875, 0.1279], ["Si", 0.9992, 0.0028, 0.0845], ["Si", 0.2512, 0.2499, 0.0844], ["Si", 0.0036, 0.4992, 0.082], ["Si", 0.2517, 0.7471, 0.0842], ["Si", 0.5043, 0.9954, 0.0864], ["Si", 0.7529, 0.2492, 0.0832], ["Si", 0.5023, 0.4972, 0.0841], ["Si", 0.7618, 0.7412, 0.0861], ["Si", 0.1358, 0.3802, 0.0382], ["Si", 0.3764, 0.1142, 0.044], ["Si", 0.1259, 0.875, 0.0431], ["Si", 0.3828, 0.6288, 0.0405], ["Si", 0.6259, 0.3692, 0.0392], ["Si", 0.8813, 0.131, 0.0384], ["Si", 0.6394, 0.8725, 0.0481], ["Si", 0.8851, 0.6276, 0.0365], ["Si", 0.0385, 0.2295, 0.9969], ["Si", 0.2349, 0.0114, 0.0004], ["Si", 0.9887, 0.7874, 0.9949], ["Si", 0.2928, 0.4807, 0.9961], ["Si", 0.4766, 0.2499, 0.0], ["Si", 0.7707, 0.9774, 0.0026], ["Si", 0.5331, 0.7439, 0.0034], ["Si", 0.7269, 0.5241, 0.9998], ["O", 0.6964, 0.1544, 0.5903], ["Ga", 0.89, 0.4702, 0.8566], ["O", 0.8759, 0.029, 0.874], ["O", 0.005, 0.0405, 0.7003], ["Ga", 0.0034, 0.3029, 0.567], ["O", 0.0586, 0.7742, 0.9494], ["Ga", 0.6479, 0.5236, 0.9159], ["O", 0.0919, 0.1822, 0.8523], ["O", 0.3169, 0.5263, 0.8498], ["Hf", 0.446, 0.6978, 0.5842], ["O", 0.0174, 0.2805, 0.9492], ["Ga", 0.0215, 0.5263, 0.5109], ["O", 0.2386, 0.5938, 0.6778], ["O", 0.8955, 0.9801, 0.4617], ["O", 0.9216, 0.7626, 0.7394], ["O", 0.0214, 0.5273, 0.6337], ["Ga", 0.6039, 0.0053, 0.5824], ["O", 0.5037, 0.0549, 0.69], ["O", 0.6738, 0.8709, 0.8071], ["Ga", 0.074, 0.9649, 0.6561], ["O", 0.6255, 0.1377, 0.8844], ["Ga", 0.681, 0.7674, 0.5318], ["O", 0.2796, 0.5365, 0.9486], ["Hf", 0.8673, 0.0844, 0.5738], ["O", 0.7995, 0.7471, 0.5744], ["Ga", 0.6542, 0.5614, 0.6579], ["Ga", 0.5003, 0.5238, 0.5146], ["Ga", 0.7389, 0.0275, 0.4783], ["O", 0.6692, 0.6854, 0.6951], ["Hf", 0.4046, 0.0064, 0.7463], ["O", 0.605, 0.4083, 0.7729], ["O", 0.4968, 0.8344, 0.9642], ["Hf", 0.0909, 0.3109, 0.8942], ["Hf", 0.5849, 0.011, 0.8337], ["O", 0.981, 0.1625, 0.5373], ["Ga", 0.2717, 0.764, 0.6814], ["O", 0.0562, 0.4937, 0.8746], ["O", 0.2257, 0.0347, 0.6388], ["O", 0.7368, 0.7824, 0.4786], ["O", 0.5115, 0.8397, 0.7421], ["O", 0.7291, 0.1503, 0.8127], ["Ga", 0.2937, 0.0019, 0.841], ["Hf", 0.2113, 0.6959, 0.5295], ["O", 0.0124, 0.717, 0.819], ["O", 0.2767, 0.5956, 0.5923], ["O", 0.2697, 0.8563, 0.7326], ["O", 0.7423, 0.9858, 0.5387], ["O", 0.7551, 0.5703, 0.8691], ["Hf", 0.6433, 0.7192, 0.8465], ["O", 0.4807, 0.3139, 0.8329], ["O", 0.1117, 0.6443, 0.7448], ["Hf", 0.9046, 0.0999, 0.7443], ["Hf", 0.0037, 0.6288, 0.6909], ["Ga", 0.7342, 0.4199, 0.7348], ["O", 0.1991, 0.7509, 0.4724], ["O", 0.0541, 0.2251, 0.7598], ["O", 0.74, 0.6613, 0.7894], ["O", 0.1912, 0.5099, 0.5106], ["O", 0.1633, 0.3513, 0.5757], ["Hf", 0.4296, 0.4757, 0.801], ["Ga", 0.2213, 0.22, 0.7606], ["O", 0.762, 0.4734, 0.9528], ["Ga", 0.603, 0.2532, 0.7963], ["O", 0.9235, 0.4432, 0.5487], ["Hf", 0.1967, 0.4771, 0.6266], ["O", 0.5389, 0.6468, 0.897], ["O", 0.6873, 0.0161, 0.962], ["O", 0.9411, 0.4738, 0.8001], ["O", 0.9033, 0.2473, 0.6107], ["Ga", 0.3251, 0.9345, 0.6059], ["O", 0.7345, 0.1951, 0.4689], ["O", 0.9838, 0.572, 0.4603], ["O", 0.8766, 0.3137, 0.8752], ["O", 0.3922, 0.6537, 0.5254], ["O", 0.5741, 0.998, 0.4689], ["O", 0.3707, 0.5928, 0.7538], ["O", 0.3828, 0.8031, 0.6399], ["Hf", 0.4449, 0.2557, 0.8951], ["O", 0.5087, 0.5572, 0.6253], ["O", 0.4166, 0.0644, 0.875], ["O", 0.31, 0.1557, 0.7141], ["O", 0.5562, 0.8445, 0.5662], ["O", 0.5048, 0.6529, 0.8132], ["O", 0.5363, 0.27, 0.6335], ["O", 0.287, 0.3795, 0.7687], ["Ga", 0.9814, 0.3791, 0.7511], ["O", 0.6618, 0.41, 0.6845], ["Ga", 0.2682, 0.3669, 0.5255], ["O", 0.8718, 0.5254, 0.7256], ["O", 0.5227, 0.1116, 0.7786], ["O", 0.9492, 0.9591, 0.6141], ["Ga", 0.8234, 0.8403, 0.6226], ["O", 0.2559, 0.2608, 0.483], ["O", 0.1052, 0.8008, 0.6705], ["O", 0.2375, 0.7517, 0.8057], ["O", 0.5088, 0.423, 0.9115], ["O", 0.4232, 0.3998, 0.5518], ["O", 0.7582, 0.4818, 0.617], ["O", 0.8692, 0.3741, 0.4387], ["Ga", 0.7906, 0.1701, 0.8697], ["O", 0.6079, 0.613, 0.5468], ["Hf", 0.6951, 0.7935, 0.7448], ["O", 0.0329, 0.6579, 0.551], ["O", 0.266, 0.0773, 0.7889], ["Hf", 0.1651, 0.6411, 0.8516], ["O", 0.6897, 0.9373, 0.6334], ["O", 0.2581, 0.7225, 0.8953], ["O", 0.2815, 0.9564, 0.9542], ["O", 0.135, 0.1168, 0.9877], ["Hf", 0.0913, 0.8179, 0.7699], ["O", 0.6123, 0.6175, 0.4415], ["O", 0.4448, 0.0545, 0.6029], ["Ga", 0.4575, 0.4002, 0.6088], ["O", 0.1022, 0.1189, 0.4437], ["O", 0.4656, 0.4494, 0.4668], ["O", 0.3811, 0.3603, 0.9888], ["O", 0.2725, 0.2953, 0.8996], ["O", 0.4863, 0.1738, 0.9536], ["O", 0.1554, 0.9376, 0.8681], ["O", 0.0904, 0.4371, 0.71], ["Ga", 0.3962, 0.7543, 0.7792], ["Ga", 0.9032, 0.6309, 0.78], ["Ga", 0.3872, 0.5667, 0.906], ["Hf", 0.5362, 0.9839, 0.9322], ["Hf", 0.7304, 0.2873, 0.6354], ["O", 0.32, 0.3431, 0.6419], ["O", 0.761, 0.1683, 0.6802], ["O", 0.9971, 0.9833, 0.7881], ["Hf", 0.8931, 0.5902, 0.5913], ["O", 0.5958, 0.8831, 0.8815], ["O", 0.8355, 0.2859, 0.7467], ["O", 0.882, 0.7031, 0.6477], ["O", 0.6223, 0.6306, 0.9849], ["O", 0.3782, 0.8773, 0.4415], ["O", 0.7568, 0.9658, 0.728], ["O", 0.287, 0.8314, 0.5645], ["Ga", 0.1848, 0.8529, 0.9232], ["Ga", 0.2298, 0.517, 0.7327], ["Ga", 0.6702, 0.0288, 0.6825], ["O", 0.8735, 0.88, 0.9851], ["Hf", 0.3855, 0.1628, 0.655], ["Ga", 0.0187, 0.0326, 0.8465], ["O", 0.4184, 0.9149, 0.8101]]}, "definitions": "The barrier for holes is the channel's valence edge less the insulator's, and that for electrons is the insulator's conduction edge less the channel's. By our own rule, the glass's valence edge passes over one filled level for every 20 anions, which in oxides usually puts it 0.2 to 0.7 eV under the highest, and with nitrogen can put it further. Its conduction edge passes over up to as many empty levels that are spread over fewer than ten atoms.", "notes_on_the_results": {"why_null": "Most of this design's stacks have no gap, so charge can cross their interfaces and pin the line-up. The mean barriers are left null, as are those of each stack with no gap."}, "run_times": ["r²SCAN and HSE06 on the channel's crystal in our DFT code (8 atoms): 26 s on 16 vCPUs (Intel Xeon).", "melt, quench and vibrations of the glass with PET-MAD, 6 runs (108 atoms): 5,828 to 6,264 s each on 4 vCPUs (AMD EPYC).", "r²SCAN relaxation of the glass in our DFT code, 6 runs (108 atoms): 236 to 1,474 s each on 16 vCPUs (AMD EPYC, Intel Xeon).", "levels of the glass in our DFT code, once with HSE06 and twice with dielectric-dependent PBE0, 6 runs (108 atoms): 441 to 980 s each on 16 vCPUs (AMD EPYC, Intel Xeon).", "melt and quench of the insulator on the channel with PET-MAD, 10 runs (231 atoms): 1,062 to 1,667 s each on 16 vCPUs (AMD EPYC).", "r²SCAN relaxation of the stack in our DFT code, 10 runs (231 atoms): 153 to 307 s each on 16 vCPUs (AMD EPYC, Intel Xeon)."]}